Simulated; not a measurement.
{"formula": "KAlTiO4", "space_group": "P31c", "property": "spin–orbit splittings at the band edges", "method": {"name": "r²SCAN with spin–orbit coupling", "program": "dft", "known_error": "In our tests on 11 semiconductors with no atom heavier than tellurium, r²SCAN's split-off energies were typically 5% under the measured ones (in Carrier and Wei, arXiv:cond-mat/0403409), while its gaps are usually too narrow, and its spin splittings have had only one test against measurement (Sakano et al., arXiv:1205.3005)."}, "notes": ["The bands, and so the gap, were made self-consistent with spin–orbit coupling, with no atom moved.", "The remaining notes are on the crystal's structure and ground state.", "In a wide-gap oxide of Ti, V, Nb, Ta, Mo or W, the gap in r²SCAN is typically 0 to 15% below the measured edge of absorption, by our tests."], "values": {"r²SCAN_gap_without_the_coupling_eV": 4.99, "r²SCAN_gap_with_the_coupling_eV": 4.99, "valence_top_at": "Γ", "conduction_bottom_at": "Γ", "valence_spin_splitting_meV": 0, "valence_spin_splitting_coefficient_α_eV_Å": "under 0.05", "conduction_spin_splitting_meV": 0, "conduction_spin_splitting_coefficient_α_eV_Å": "under 0.05"}, "structure": {"cell": {"a": 5.357, "c": 9.22}, "sites": [["K", "2a", 0, 0, 0], ["Al", "2b", "1/3", "2/3", 0.1813], ["Ti", "2b", "1/3", "2/3", 0.7968], ["O", "2b", "1/3", "2/3", 0.9918], ["O", "6c", 0.0062, 0.371, 0.2376]], "relaxed_in": "r²SCAN", "starting_structure": "a calculated one, made by putting other elements into a structure from the Materials Project or the Crystallography Open Database and relaxing it with the learned potential PET-OMat"}, "ground_state": {"method": "r²SCAN", "program": "dft", "energy_above_hull_meV_per_atom": 16, "magnetic_order": "none"}, "notes_on_the_results": {"notes": ["Without the coupling, neither edge is a threefold level that lies clear of the other bands, so no split-off energy is given.", "Spins at the valence edge: the band's two branches lie within 1 meV of each other. Near Γ they have no splitting that is linear in k, or one with a coefficient under 0.05 eV Å.", "Spins at the conduction edge: the band's two branches lie within 1 meV of each other. Near Γ they have no splitting that is linear in k, or one with a coefficient under 0.05 eV Å. The fit gives about 0.006, which is too small to be resolved here."]}, "run_times": {"this_property": ["r²SCAN+SOC single point with band energies (14 atoms, 48 k-points, with a search for the band edges over many further k-points): 40 s on 16 vCPUs (Intel Xeon)."]}}